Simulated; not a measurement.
{"formula": "CsRbSiOSeS", "space_group": "C2/m", "property": "spin–orbit splittings at the band edges", "method": {"name": "r²SCAN with spin–orbit coupling", "program": "dft", "known_error": "In our tests on 11 semiconductors with no atom heavier than tellurium, r²SCAN's split-off energies were typically 5% under the measured ones (in Carrier and Wei, arXiv:cond-mat/0403409), while its gaps are usually too narrow, and its spin splittings have had only one test against measurement (Sakano et al., arXiv:1205.3005)."}, "notes": ["The bands, and so the gap, were made self-consistent with spin–orbit coupling, with no atom moved.", "The crystal has an inversion, which with time reversal keeps every level twofold, so no band's spins are split.", "Coordinates of k are in the reciprocal axes of the conventional cell.", "The remaining notes are on the crystal's structure and ground state.", "The gap in r²SCAN+rVV10 is typically 20 to 30% too narrow, by our tests."], "values": {"r²SCAN_gap_without_the_coupling_eV": 3.61, "r²SCAN_gap_with_the_coupling_eV": 3.53, "valence_top_at": "zone-boundary point k = (1, 0, −0.5)", "conduction_bottom_at": "Γ", "valence_spin_splitting_meV": 0, "valence_spin_splitting_coefficient_α_eV_Å": 0, "conduction_spin_splitting_meV": 0, "conduction_spin_splitting_coefficient_α_eV_Å": 0}, "structure": {"cell": {"a": 14.121, "b": 6.905, "c": 9.563, "beta": 129.8}, "sites": [["Cs", "4i", 0.0654, 0, 0.3009], ["Rb", "4i", 0.3207, 0, 0.2191], ["Si", "4i", 0.4019, 0, 0.8447], ["O", "4g", 0, 0.3278, 0], ["Se", "4i", 0.2215, 0, 0.7848], ["S", "4i", 0.39, 0, 0.6177]], "relaxed_in": "r²SCAN+rVV10", "starting_structure": "a calculated one from the Open Quantum Materials Database"}, "ground_state": {"method": "r²SCAN+rVV10", "program": "dft", "energy_above_hull_meV_per_atom": 61, "magnetic_order": "none"}, "notes_on_the_results": {"notes": ["Without the coupling, neither edge is a threefold level that lies clear of the other bands, so no split-off energy is given."]}, "run_times": {"this_property": ["r²SCAN single point, 2 runs (12 atoms): 13 s (36 k-points) and 28 s (120 k-points) on 4 vCPUs (Intel Xeon).", "r²SCAN single point with band energies (12 atoms, 36 k-points, bands at 62 k-points): 9 s on 16 vCPUs (Intel Xeon).", "r²SCAN single point with band energies (12 atoms, 36 k-points, bands at 10 k-points): 13 s on 4 vCPUs (Intel Xeon).", "r²SCAN+SOC single point with band energies (12 atoms, 36 k-points, with a search for the band edges over many further k-points): 15 s on 16 vCPUs (Intel Xeon).", "Together these used 10 vCPU-minutes."]}}